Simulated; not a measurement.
{"formula": "GaAs", "space_group": "F-43m", "property": "point defect", "of": {"defect": "Bi on As's site"}, "method": {"name": "HSE06 supercell at one k-point, with the atoms relaxed from where r²SCAN left them after a search in PBEsol, and corrected for its size, with r²SCAN's changes of energy in a larger supercell of 128 atoms", "program": "VASP 6.6.1, with our DFT code for the band gap and the permittivities, our DFT code for the step to the valence-band top, and pydefect 0.10.1 for the correction", "known_error": "This sort of defect wasn't checked systematically, but donors' levels deeper than 0.1 eV were 0.3 eV from measured ones on average, and anion vacancies' 0.5 eV; those tests had no larger supercell and no relaxation in the hybrid. This method failed a later check on impurities of many sorts, though it would have passed without the cases in Ge. It missed 11 of 52 measured levels, and we allowed at most a fifth. With each missed one put at a band edge, it was off by 17% of the gap on average, and a guess of mid-gap by 24%. That leaves out 54 more, which it hadn't settled or hadn't been run for. Of the 33 in hosts other than Ge it missed 2, and was off by 9%, against that guess's 24%. Any check of this hybrid's levels against measurement, here or in the notes, used r²SCAN's step from the supercell's highest filled level to the valence-band top. None was repeated with the hybrid's own step, which is used here. That step is calculated in our DFT code, and is taken to be the same in VASP."}, "notes": ["Spin–orbit coupling is left out, and could move a level in the 6p shell of Bi by half an eV or more, though hardly one in its 6s shell.", "An electron that might trap itself beside it wasn't sought. Only the nearest neighbours are listed, so longer bonds may be left out."], "values": {"host_band_gap_eV": 1.35, "stable_charges": [0], "transition_levels": []}, "structure": {"cell": {"a": 5.666}, "sites": [["Ga", "4a", 0, 0, 0], ["As", "4c", 0.25, 0.25, 0.25]], "relaxed_in": "r²SCAN", "starting_structure": "a measured one from the Crystallography Open Database"}, "ground_state": {"method": "r²SCAN", "program": "our DFT code", "energy_above_hull_meV_per_atom": 0, "magnetic_order": "none"}, "notes_on_the_results": {"notes": ["Charges from +2 to −2 were calculated, in a supercell of 54 atoms whose images lie 12.0 Å apart. There, at one mean-value k-point, away from Γ, VASP relaxed 13 defect structures with PBEsol, and then, with r²SCAN, the best at each charge that the defect held. A relaxation stops, often at its first step in the second functional, once it is predicted to gain under 4 meV more in the first or 8 meV in the second, and that gain is counted. One that runs out of steps may have up to 50 meV left. The size correction (after Kumagai and Oba) uses a static permittivity of 13.6.", "VASP then relaxed the perfect cell and three of the defect's structures in HSE06, on the same lattice. The perfect cell's atoms hardly moved. The valence-band top is the perfect cell's highest level, moved by HSE06's own step from its k-point to the true top, and the gap of 1.4 eV is HSE06's by our DFT code. The step from the perfect cell's highest filled level to the valence-band top is 0.21 eV, by two HSE06 runs in our DFT code on r²SCAN's structures: the perfect supercell at its one k-point, and the crystal's own cell on a k-mesh. Having only one k-point shifts that level, usually downwards through the exact exchange, and counting the step from it cancels that error.", "With r²SCAN, VASP also relaxed the states that are stable or nearly so in a larger supercell, of 128 atoms whose images lie 16.0 Å apart, and corrected them likewise. That changed their energies by −0.06 eV at +1 and −0.05 eV at 0. HSE06 wasn't run in that cell, and its energies at those charges are given the same changes.", "The defect is neutral at every Fermi level, with no level found in the gap. No positive state was found to be stable in the gap (though the crossing (+1/0) lies only 0.02 eV inside the valence band). No negative state was found to be stable in the gap.", "Counting from the valence-band top, the study from r²SCAN's energies, in the same gap, has no level in the gap.", "At a charge of 0, it has 4 Ga at 2.62 Å, where As had 4 Ga at 2.45 Å.", "The defect's own relaxation in HSE06 gained 0.01 eV at +2, 0.01 eV at +1 and 0.00 eV at 0.", "The remaining notes are on the crystal's structure and ground state.", "At its size, the gap in r²SCAN is typically 20 to 40% too narrow, by our tests, and can be under half the real one."]}, "run_times": {"this_property": ["Our DFT code, r²SCAN single point (2 atoms, 6×6×6 k-mesh): 3 s on 4 vCPUs (AMD EPYC).", "Our DFT code, HSE06 single point with band energies (2 atoms, 7×7×7 k-mesh, bands at 1 k-point): 8 s on 16 vCPUs (AMD EPYC).", "Our DFT code, r²SCAN single point with band energies (2 atoms, 7×7×7 k-mesh, bands at 4 k-points): 4 s on 4 vCPUs (AMD EPYC).", "Our DFT code, r²SCAN DFPT Γ-point phonons, permittivity and Born charges with their ground state (2 atoms, 8×8×8 k-mesh, 8×8×8 k-mesh for the density and further k-points of its own for the field's response): 16 s on 4 vCPUs (Intel Xeon).", "pydefect, finite-size charge corrections, 17 runs: 2 to 3 s each on 4 vCPUs (AMD EPYC), summing to 48 s.", "Our DFT code, HSE06 single point of the perfect supercell for the step to the valence-band top (54 atoms, 1 k-point): 38 s on 16 vCPUs (Intel Xeon).", "Our DFT code, HSE06 single point with band edges for the step to the valence-band top (2 atoms, 576 k-points): 17 s on 16 vCPUs (Intel Xeon).", "Its runs, timed or not, include those on the perfect crystal, and the semilocal search for the defect's structures."]}}